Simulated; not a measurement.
{"formula": "GeO2", "space_group": "Pbcn", "property": "point defect", "of": {"defect": "Ga on Ge's site"}, "method": {"name": "r²SCAN supercell at one k-point, searched from several starting structures in PBEsol, corrected for its size, and set against HSE06's band edges", "program": "VASP 6.6.1, with our DFT code for the band edges and the permittivity, and pydefect 0.10.1 for the correction", "known_error": "Twenty-four acceptors' levels were 0.26 eV from measured ones on average, and mostly too deep, and localised holes were up to 0.8 eV too deep; formation energies were 0.5 eV off for Schottky and Frenkel pairs, nearly all in halides, and a like calculation of neutral oxygen vacancies was 0.8 eV off."}, "notes": ["Charges from +1 to −1 were calculated, in a supercell of 96 atoms whose images lie 10.1 Å apart. There, at one mean-value k-point, away from Γ, VASP relaxed seven defect structures with PBEsol, and then, with r²SCAN, the best at each charge that the defect held. A relaxation stops, often at its first step in the second functional, once it is predicted to gain under 4 meV more in the first or 8 meV in the second, and that gain is counted. One that runs out of steps may have up to 50 meV left. The size correction (after Kumagai and Oba) uses a static permittivity of 12.0 to 13.7 by axis.", "The remaining notes are on the crystal's structure and ground state.", "The gap in r²SCAN is typically 20 to 30% too narrow, by our tests."], "caution": "Some of these results are doubtful; see the notes after them.", "structure": {"cell": {"a": 4.31, "b": 5.326, "c": 4.771}, "sites": [["Ge", "4c", 0, 0.1578, 0.25], ["O", "8d", 0.2319, 0.1133, 0.5794]], "relaxed_in": "r²SCAN", "starting_structure": "a calculated one from the Materials Project"}, "values": {"host_band_gap_eV": 3.98, "stable_charges": [0, -1], "further_charges_may_be_stable": true, "transition_levels": [{"charges": "0/-1", "above_valence_band_eV": 1.21, "below_conduction_band_eV": 2.77, "kind": "hole localised at the defect"}], "formation_energy_with_fermi_level_at_valence_band_top_eV": {"0": 1.79, "-1": 3.0}, "formation_energy_with_fermi_level_in_mid_gap_eV": 1.01, "growth_for_these_energies": {"favours_the_defect": "most", "chemical_potentials_from_elements_at_0_K_eV": {"Ga": -3.59, "Ge": -3.15}, "in_equilibrium_with": ["O₂ gas at 1000 K and 1 bar", "solid Ga₄GeO₈ from the Materials Project"]}, "unpaired_electrons": {"0": 1, "-1": 0}, "capture_of_a_carrier": {"charge_before": 0, "captures": "electron", "zero_phonon_line_eV": 2.77, "relaxation_energy_eV": 1.13, "mean_phonon_energy_meV": 62, "huang_rhys_factor": 18.2, "classical_barrier_to_nonradiative_capture_eV": 0.6, "emission_peak_if_radiative_eV": 1.64, "emission_width_at_300_K_eV": 0.68}}, "ground_state": {"method": "r²SCAN", "program": "our DFT code", "energy_above_hull_meV_per_atom": 36, "magnetic_order": "none"}, "notes_on_the_results": {"notes": ["Aligned by the mean electrostatic potential, HSE06's valence-band top lies 0.88 eV below r²SCAN's, and its conduction-band bottom 0.31 eV above r²SCAN's, whose gap is 2.79 eV with the supercell's settings. Unless it is said below, a deep level stays put while those edges move, so its depth changes by that edge's shift.", "At the level (0/−1) the hole is localised on a pair of O that were 2.65 Å apart. Its energy is taken from the orbital that it empties, in the distorted cell with that orbital filled, since r²SCAN would spread it out, and moves with the valence-band top from r²SCAN to HSE06. It isn't known whether the defect can turn positive, since no starting structure put a second hole into the first one's distortion.", "At a charge of −1, it has 6 O at 1.91 to 2.00 Å, where Ge had 6 O at 1.87 to 1.94 Å. At a charge of 0 the defect has the localised hole. It is shared by two O, which close from 2.65 to 2.41 Å and hold 57% and 29% of its orbital.", "At a charge of 0 the defect can capture an electron from the conduction-band bottom, which frees 2.77 eV. The atoms then move, by 2.0 amu^½ Å in mass-weighted distance, and give 1.13 eV to phonons, so the emission peaks at 1.64 eV. Of that relaxation, 0.33 eV is the correction for the cell's size, mostly for the ions' polarisation beyond it. The motion and its forces are only those within the cell. By the forces that set off that motion, the phonons' mean energy is 62 meV, and so the Huang–Rhys factor is 18. That makes the band 0.62 eV wide at half its height in the cold, and 0.68 eV at 300 K. The two states' parabolas cross 0.60 eV up, which is the classical barrier to capture without light. Any error in HSE06's gap passes into these energies. Stiff modes rule the phonons' mean energy, so the Huang–Rhys factor is a lower bound. In our tests in GaN, this method's emission peaks were 0.15 to 0.9 eV too low.", "By this method a hole also traps itself in the perfect crystal, by 0.62 eV, so no more than the rest of its depth binds it to the defect.", "O₂ is taken as no richer than at 1000 K and 1 bar, and all else is at 0 K. With the Fermi level less than 0.98 eV below the conduction-band bottom its energy is below zero, so it would form until it had pushed the Fermi level back.", "Only the nearest neighbours are listed, so longer bonds may be left out. HSE06 often makes so wide a gap too narrow, by a few tenths of an eV or, in the widest, by over 2 eV, so levels may lie further from one edge or both than is given, and one just inside the true gap may be missed. The edges' error also passes into the formation energies of charged states, and of those with a shallow or localised carrier.", "The remaining notes are on the crystal's structure and ground state.", "The crystal lies 36 meV per atom above another structure of this formula, one from the Materials Project in space group P4_2/mnm."]}, "run_times": {"this_property": ["Our DFT code, r²SCAN single point (12 atoms, 96 k-points): 5 s on 4 vCPUs (AMD EPYC).", "Our DFT code, HSE06 single point (12 atoms, 108 k-points): 21 s on 16 vCPUs (AMD EPYC).", "Our DFT code, r²SCAN single point with band energies (12 atoms, 216 k-points, bands at 4 k-points): 8 s on 4 vCPUs (AMD EPYC).", "Our DFT code, r²SCAN DFPT Γ-point phonons, permittivity and Born charges with their ground state (12 atoms, 150 k-points, further k-points of its own for the field's response): 25 s on 16 vCPUs (AMD EPYC).", "pydefect, finite-size charge corrections, 14 runs: 2 to 4 s each on 4 vCPUs (AMD EPYC), summing to 39 s.", "Its runs, timed or not, include those on the perfect crystal, and any on an element, but not those behind its hull of competing phases."]}}